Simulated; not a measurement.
{"material": "amorphous Ta₆₉Zr₃₁ oxide", "family": "optical oxide films and glasses", "design": {"base": "Ta", "second": "Zr", "second_percent": 31, "third": null, "third_percent": 0, "fourth": null, "fourth_percent": 0}, "nominal_atomic_percent": {"O": 70.1, "Ta": 20.63, "Zr": 9.27}, "method": "The learned potential PET-MAD-S 1.6 cooled 6 melts of about 97 atoms (starting temperature 4100 to 4500 K) at 91 to 99 K/ps, with its pressure corrected to DFT's, to 45% of their starting temperature, and then to 300 K in a few ps. r²SCAN+rVV10 then relaxed each glass's atoms and volume at 0 K. Springs kept the hot anions from pairing. So fast a quench leaves more disorder than a real glass has, and the composition may really crystallise or unmix. VASP then calculated the cells in r²SCAN+rVV10 at one k-point, without spin. A cell counts as relaxed if no force is over 0.15 eV/Å. A learned potential proposes how the ions follow a strain or a field, and directions in which it slides are pinned. That can leave one cell's modulus a fifth too high. The moduli are Voigt's averages, an upper bound. Neighbours are counted within 1.32 times the cation's usual distance to its three nearest anions, and their means are over the cations. The mean bond length averages each kind of bond's median. The formation energy is from the elements' crystals and molecules, whose runs had their own cutoff and k-meshes, with no correction. The electrons' responses are plain r²SCAN's. The spectrum is of independent electrons on a finer mesh, with the empty bands raised by HSE06's shift. Tauc's line is fitted where α is 30,000 to 200,000 per cm, and no gap is given where it ends well below the cells' lowest transitions. The index is at 633 nm, from ε∞ in a finite field, with that spectrum's dispersion.", "check_against_measurements": {"summary": "Against measurements on dense films and bulk glasses of oxides and oxynitrides, this method's mean error, and its root-mean-square error in a change, were: density 1% low and 5% (45 cases); Young's modulus 18% low and 21% (29 cases); index 1% high and 3% (34 cases); dielectric constant κ 3% low and 37% (76 cases); Tauc gap 13% low and 23% (31 cases, and 1 with no value). Over amorphous materials of all sorts, they were 1% high and 2% for 50 bond lengths, and 1% high and 13% for 53 coordination numbers. No formation energy or thermal conductivity was compared.", "properties": {"density": {"bar": "met", "least_change_taken_as_resolved": "12%"}, "Young's modulus": {"bar": "missed, with an error in a change of 21% (23% among films), against a bar of 11% and 64% for predicting no change", "least_change_taken_as_resolved": "26%"}, "refractive index": {"bar": "missed, with an error in a change of 4.1% among films, against a bar of 3.5% and 19% for predicting no change", "least_change_taken_as_resolved": "7%"}, "dielectric constant κ": {"bar": "missed, with an error in a change of 37% (45% among films), against a bar of 15% and 90% for predicting no change", "least_change_taken_as_resolved": "57%"}, "Tauc gap": {"bar": "missed, with an error in a change of 23%, against a bar of 9% and 39% for predicting no change", "least_change_taken_as_resolved": "26%"}, "mean bond length": {"bar": "missed, with an error in a change of 2.7% among films, against a bar of 2% and 22% for predicting no change", "least_change_taken_as_resolved": "4%"}, "mean coordination number": {"bar": "missed, with an error in a change of 13% (15% among films), against a bar of 10% and 69% for predicting no change", "least_change_taken_as_resolved": "17%"}}}, "known_limit": "In the comparison with measurements, five of nine films with much La or Zr had a calculated κ of 1.6 to 1.8 times the measured one, though two of LaLuO₃ had a third too little. So a rise in κ that comes from adding either may not be real.", "density_g_per_cm3": {"mean": 7.029, "standard_error": 0.111, "cells": 6}, "youngs_modulus_gpa": {"mean": 113.186, "standard_error": 5.427, "cells": 5}, "refractive_index": {"mean": 2.128, "standard_error": 0.021, "cells": 4}, "static_dielectric_constant": {"mean": 19.438, "standard_error": 0.317, "cells": 4}, "tauc_gap_ev": {"mean": 4.843, "standard_error": 0.042, "cells": 4}, "mean_coordination": {"mean": 5.943, "standard_error": 0.106, "cells": 6}, "mean_bond_length_angstrom": {"mean": 2.019, "standard_error": 0.007, "cells": 6}, "formation_energy_ev_per_atom": {"mean": -3.203, "standard_error": 0.007, "cells": 6}, "reuss_lower_bound_on_youngs_modulus_gpa": 96.89, "neighbours": {"O": {"Ta": {"number": 1.679, "median_distance_angstrom": 1.965}, "Zr": {"number": 0.855, "median_distance_angstrom": 2.125}}, "Ta": {"O": {"number": 5.708, "median_distance_angstrom": 1.965}}, "Zr": {"O": {"number": 6.463, "median_distance_angstrom": 2.125}}}, "spectrum": {"note": "Near and below the gap it includes the defect states that so fast a quench leaves.", "photon_energy_ev": [3.8, 4.3, 4.8, 5.3, 5.8, 6.3, 6.8, 7.3, 7.8], "epsilon_2": [0.0, 0.0, 0.022, 0.707, 2.718, 4.795, 5.599, 5.679, 5.272]}, "notes_on_the_results": {"remarks": ["Cell 4 gave no elastic constants. They came out unstable, which this method's noise can cause.", "HSE06's highest filled and lowest empty levels at Γ, which may be a defect's, lie 4.90, 4.80, 4.58, 4.94 eV apart in the cells. It puts the six levels on each side of the gap 1.07 eV further apart, on average, than r²SCAN does.", "Tauc's line is fitted to the cells' mean r²SCAN spectrum of independent electrons, raised by that much, where α is 30,000 to 200,000 cm⁻¹. α first reaches 10,000 cm⁻¹ at 5.00 eV and 100,000 cm⁻¹ at 5.40 eV.", "The cells' own indices are 2.117, 2.167, 2.153, 2.074, and those cells' mean density is 7.060 g/cm³."]}, "run_times": ["melt and quench on the learned potential PET-MAD-S 1.6 (with VASP's single points, to correct its pressure), 6 runs (97 atoms): 3,259 to 3,653 s each on 4 vCPUs (Intel Xeon).", "r²SCAN+rVV10 relaxation in VASP, 6 runs (97 atoms): 296 to 1,214 s each on 16 vCPUs (AMD EPYC, Intel Xeon).", "r²SCAN response to a field in VASP, 4 runs (97 atoms): 1,213 to 2,815 s each on 16 vCPUs (AMD EPYC, Intel Xeon).", "r²SCAN+rVV10 force constants in VASP, 4 runs (97 atoms): 425 to 688 s each on 16 vCPUs (AMD EPYC).", "r²SCAN+rVV10 elastic constants in VASP, 5 runs (97 atoms): 738 to 1,542 s each on 16 vCPUs (AMD EPYC, Intel Xeon).", "HSE06 levels in VASP, 4 runs (97 atoms): 247 to 418 s each on 16 vCPUs (AMD EPYC, Intel Xeon).", "r²SCAN optical spectrum in VASP, 4 runs (97 atoms): 577 to 1,033 s each on 16 vCPUs (AMD EPYC, Intel Xeon).", "r²SCAN+rVV10 elastic constants in VASP, with no result: 1,366 s on 16 vCPUs (AMD EPYC)."]}